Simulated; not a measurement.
{"material": "amorphous SiO₂/largely crystalline HfO₂ with an oxide layer of 50% B and 50% Mg", "family": "dipole layers between amorphous silica and largely crystalline hafnia", "design": {"dopant": "Mg", "codopant": "B", "share": 50}, "added_cations_1e14_per_cm2": {"B": 3.63, "Mg": 3.63}, "method": "Learned potentials made this structure. NEP89 quenched the two films, and PET-MAD relaxed them, and then, with every mass set to 25 u, melted the middle of the stack at 5000 K, held it at 3200 K for 4.5 ps, cooled it to 1400 K in 9 ps and then to 100 K, and relaxed it. r²SCAN at 500 eV (PAW, Γ point, dipole correction) then relaxed it for up to 12 steps, towards 0.12 eV/Å. Atoms tagged 0 stayed where the potentials put them, and those tagged 2 moved as one body. The undoped stacks' and crystalline oxides' values were calculated beforehand in the DFT code, with the same PAW files. A threshold shift is the vacuum step of a blank, which is the same stack with a layer of HfO₂, less this stack's.", "check_against_measurements": "This method missed its check: for six elements, differences between mean shifts were 0.32 V off, where 0.25 was allowed and predicting no change gives 0.44. That supports a large change's direction, and not its size. The other quantities are unchecked.", "limits": "There is no silicon channel, gate metal or fixed charge, and the layer was put at the interface by hand. The potentials have no explicit long-range electrostatics. PET-MAD's energies favour large dipoles more than r²SCAN's do, so it probably exaggerates differences between layers. The slab's free faces can set its gap. The melt's height is fixed by an assumed volume for each oxide, which the added thickness mostly repeats.", "note": "This is one small glass. Its step scatters from glass to glass by 0.6 to 1.2 V, depending on the layer, so only the mean of many is a prediction. A state's shares are as the DFT code divides it among the atoms, and another division would give other shares.", "zero_of_the_shifts": "The blank only adds HfO₂ to HfO₂, which should shift nothing, yet its vacuum step lies 0.26 ± 0.05 V from that of the stack with no layer, for an unknown cause. So the zero of these shifts is unsure by about that much, and those from the blank were mostly more negative than the measured ones. This layer's mean shift is negative from the blank and positive from the stack with no layer, so the calculation doesn't show which way it moves a threshold.", "threshold_shift_of_all_cells_V": {"mean": -0.23, "standard_error": 0.079, "cells": 127, "mean_from_the_stack_with_no_layer": 0.039}, "r2SCAN": {"vacuum_step_hafnia_less_silica_eV": -1.898, "slab_gap_eV": 3.483, "highest_filled_state_shares": {"O": 0.94, "Si": 0.04, "Hf": 0.0, "B": 0.01, "Mg": 0.01}, "lowest_empty_state_shares": {"O": 0.43, "Si": 0.0, "Hf": 0.57, "B": 0.0, "Mg": 0.0}, "threshold_shift_V": 0.509, "largest_force_left_eV_per_angstrom": 0.111, "dopants": {"B": {"effective_coordination_number": 2.97, "oxygen_bond_angstrom": 1.378, "share_of_its_oxygens_on_Si": 0.17, "share_of_its_oxygens_on_Hf": 0.67}, "Mg": {"effective_coordination_number": 4.08, "oxygen_bond_angstrom": 2.041, "share_of_its_oxygens_on_Si": 0.5, "share_of_its_oxygens_on_Hf": 0.43}}, "Si_O_Si_bridges": 43, "oxygens_on_one_Si": 10, "O_O_bonds": 0}, "structure_from_the_learned_potentials": {"cell_angstrom": [10.5, 10.5, 28.0], "elements": "O O O Si O O Si Si O O O O O O Si O O Si Si O O O Si O O Si Si Si Si O O O Si Si O O O O O O O O O Si O Si O O O O O O Si Si Si O Si O Si O Si O O Si O Si Si O O O O O O O Hf O O O Hf O O O Hf O O O O Hf Hf Hf O Hf Hf Hf O Hf Hf O Hf O Hf Hf O O O Hf Hf O O O O O Hf O O O Hf O O O Hf Hf O Hf O Hf Hf O O O O O O O O O Hf O O O O O O O O O O B Mg B O O Mg B O O B O Mg O O Mg", "tags": "001010111011001110000110000011110101011110001100110011000111111100001100212122211211121222112121112111212212211112122212222121111112221122221212111111111111111111", "positions_angstrom": [[1.993, 1.491, 8.687], [4.124, 2.274, 7.29], [3.249, 9.235, 14.154], [9.264, 4.665, 5.766], [8.921, 9.456, 10.31], [5.684, 2.677, 5.259], [4.544, 10.197, 9.336], [4.713, 2.488, 10.625], [8.474, 1.401, 9.903], [8.797, 4.752, 7.321], [9.576, 8.475, 12.782], [0.651, 5.769, 9.594], [2.145, 7.383, 7.751], [10.11, 0.345, 8.443], [6.266, 5.16, 10.363], [0.914, 9.938, 11.586], [3.571, 3.206, 9.683], [0.971, 0.713, 7.68], [4.201, 2.12, 5.685], [4.209, 0.537, 5.323], [8.827, 8.846, 5.776], [4.43, 1.931, 12.149], [8.691, 0.001, 9.078], [0.707, 1.694, 6.397], [6.186, 9.282, 5.755], [2.077, 8.446, 6.518], [9.853, 7.606, 6.086], [4.667, 9.713, 6.143], [5.154, 2.255, 13.581], [5.287, 8.346, 12.516], [7.559, 5.656, 11.213], [6.616, 4.819, 8.8], [0.854, 7.152, 8.715], [9.23, 2.685, 10.602], [7.365, 2.613, 7.39], [5.763, 3.699, 10.919], [4.688, 10.034, 7.732], [3.024, 10.108, 9.909], [3.069, 7.985, 11.251], [0.942, 8.361, 9.749], [4.748, 1.171, 14.793], [10.065, 7.369, 7.712], [2.804, 2.816, 5.112], [7.881, 3.848, 8.308], [5.17, 1.136, 9.809], [8.416, 1.772, 13.185], [1.689, 9.894, 7.122], [1.978, 3.761, 7.389], [0.275, 3.217, 10.774], [5.151, 6.338, 10.623], [3.549, 8.567, 5.842], [7.71, 10.076, 7.779], [4.493, 8.197, 13.946], [0.637, 4.869, 11.004], [2.926, 2.761, 8.258], [8.186, 3.61, 5.093], [1.425, 3.113, 6.003], [5.289, 8.905, 9.983], [9.76, 9.636, 11.736], [9.181, 0.518, 12.491], [4.708, 7.851, 11.078], [8.458, 2.888, 12.013], [6.794, 1.669, 13.61], [2.009, 9.113, 10.689], [9.304, 6.249, 5.35], [7.235, 2.443, 5.768], [7.643, 9.903, 6.168], [7.726, 0.898, 5.477], [8.749, 3.819, 9.606], [1.981, 5.047, 11.793], [0.268, 4.088, 5.433], [0.856, 7.983, 5.534], [8.294, 4.767, 22.854], [9.253, 8.264, 19.287], [1.75, 3.014, 22.478], [9.582, 2.589, 17.958], [8.292, 1.267, 22.85], [0.278, 10.015, 21.093], [9.665, 8.264, 21.38], [4.265, 1.346, 19.302], [8.398, 10.465, 15.053], [0.276, 3.016, 21.091], [2.827, 6.339, 18.834], [8.69, 6.935, 17.134], [1.955, 4.297, 18.272], [3.001, 10.022, 20.895], [6.222, 9.938, 17.322], [1.751, 10.015, 22.481], [1.751, 6.513, 22.474], [7.001, 6.514, 22.482], [7.424, 1.89, 16.65], [3.575, 3.055, 18.364], [4.417, 8.267, 21.377], [7.883, 6.28, 18.857], [3.045, 8.267, 22.847], [7.637, 9.752, 18.845], [0.137, 4.338, 17.572], [5.965, 5.971, 16.236], [6.997, 3.014, 22.479], [10.299, 7.75, 15.735], [7.676, 2.782, 18.55], [0.021, 8.602, 17.717], [0.602, 1.266, 22.907], [4.599, 4.004, 16.904], [3.045, 4.764, 22.845], [9.664, 1.265, 21.379], [2.698, 0.265, 15.414], [5.854, 8.268, 22.907], [5.527, 3.014, 21.089], [6.903, 4.606, 18.642], [7.134, 1.113, 19.316], [4.968, 3.825, 13.872], [3.19, 10.205, 18.626], [3.003, 6.516, 20.891], [1.051, 6.85, 18.091], [5.529, 6.516, 21.092], [4.412, 1.264, 21.379], [0.604, 4.768, 22.904], [0.623, 10.417, 15.682], [8.252, 10.015, 20.896], [7.0, 10.015, 22.479], [9.663, 4.765, 21.38], [8.295, 8.265, 22.852], [5.222, 8.068, 17.065], [0.604, 8.262, 22.905], [9.616, 1.315, 16.189], [6.542, 0.381, 15.583], [4.248, 6.574, 14.036], [9.917, 5.342, 15.918], [2.879, 1.356, 17.25], [9.539, 4.96, 19.155], [8.251, 6.515, 20.896], [0.279, 6.514, 21.085], [5.852, 4.765, 22.904], [9.132, 10.242, 17.625], [3.94, 8.207, 19.091], [4.416, 4.765, 21.375], [5.851, 1.264, 22.905], [2.998, 3.01, 20.892], [3.043, 1.266, 22.855], [4.144, 4.81, 19.344], [8.249, 3.018, 20.895], [1.314, 9.777, 18.531], [5.531, 10.016, 21.086], [3.933, 6.342, 17.144], [5.631, 8.68, 15.112], [9.263, 2.437, 14.413], [9.606, 6.657, 16.17], [3.032, 4.998, 13.392], [8.423, 5.445, 12.252], [9.829, 5.285, 12.056], [3.635, 9.379, 16.819], [9.92, 4.509, 14.055], [1.488, 3.026, 14.979], [0.647, 2.835, 16.12], [1.466, 4.246, 14.405], [4.872, 5.331, 16.76], [6.61, 7.866, 18.632], [6.072, 5.448, 14.267], [2.206, 1.976, 14.522], [8.009, 5.336, 13.551], [9.871, 9.196, 14.504]]}, "structure_after_r2SCAN": {"cell_angstrom": [10.5, 10.5, 28.0], "elements": "O O O Si O O Si Si O O O O O O Si O O Si Si O O O Si O O Si Si Si Si O O O Si Si O O O O O O O O O Si O Si O O O O O O Si Si Si O Si O Si O Si O O Si O Si Si O O O O O O O Hf O O O Hf O O O Hf O O O O Hf Hf Hf O Hf Hf Hf O Hf Hf O Hf O Hf Hf O O O Hf Hf O O O O O Hf O O O Hf O O O Hf Hf O Hf O Hf Hf O O O O O O O O O Hf O O O O O O O O O O B Mg B O O Mg B O O B O Mg O O Mg", "tags": "001010111011001110000110000011110101011110001100110011000111111100001100212122211211121222112121112111212212211112122212222121111112221122221212111111111111111111", "positions_angstrom": [[1.993, 1.491, 8.687], [4.124, 2.274, 7.29], [3.191, 8.72, 14.011], [9.264, 4.665, 5.766], [8.944, 9.299, 10.186], [5.684, 2.677, 5.259], [4.564, 10.152, 9.33], [4.733, 2.389, 10.59], [8.482, 1.289, 9.951], [8.797, 4.752, 7.321], [9.631, 8.115, 12.527], [0.644, 5.766, 9.58], [2.145, 7.383, 7.751], [10.11, 0.345, 8.443], [6.232, 5.076, 10.321], [0.911, 9.839, 11.598], [3.593, 3.155, 9.69], [0.971, 0.713, 7.68], [4.201, 2.12, 5.685], [4.209, 0.537, 5.323], [8.827, 8.846, 5.776], [4.395, 1.716, 12.054], [8.703, -0.066, 9.056], [0.707, 1.694, 6.397], [6.186, 9.282, 5.755], [2.077, 8.446, 6.518], [9.853, 7.606, 6.086], [4.667, 9.713, 6.143], [5.115, 1.848, 13.521], [5.291, 8.038, 12.434], [7.486, 5.608, 11.204], [6.596, 4.784, 8.764], [0.854, 7.152, 8.715], [9.253, 2.583, 10.579], [7.365, 2.613, 7.39], [5.778, 3.605, 10.92], [4.688, 10.034, 7.732], [3.05, 10.104, 9.937], [3.06, 7.891, 11.14], [0.942, 8.385, 9.709], [4.721, 0.667, 14.642], [10.065, 7.369, 7.712], [2.804, 2.816, 5.112], [7.881, 3.848, 8.308], [5.238, 1.08, 9.75], [8.356, 1.411, 13.099], [1.689, 9.894, 7.122], [1.978, 3.761, 7.389], [0.288, 3.153, 10.638], [5.077, 6.217, 10.465], [3.549, 8.567, 5.842], [7.71, 10.076, 7.779], [4.463, 7.73, 13.808], [0.609, 4.805, 10.944], [2.926, 2.761, 8.258], [8.186, 3.61, 5.093], [1.425, 3.113, 6.003], [5.29, 8.836, 9.955], [9.775, 9.39, 11.617], [9.067, 0.158, 12.415], [4.684, 7.716, 10.965], [8.639, 2.674, 12.093], [6.742, 1.294, 13.45], [2.029, 9.08, 10.67], [9.304, 6.249, 5.35], [7.235, 2.443, 5.768], [7.643, 9.903, 6.168], [7.726, 0.898, 5.477], [8.64, 3.728, 9.668], [1.936, 4.937, 11.766], [0.268, 4.088, 5.433], [0.856, 7.983, 5.534], [8.138, 4.025, 22.683], [9.116, 7.509, 19.122], [1.594, 2.272, 22.307], [9.545, 1.913, 17.796], [8.136, 0.526, 22.679], [0.123, 9.274, 20.922], [9.509, 7.523, 21.208], [4.141, 0.612, 19.139], [8.302, 9.87, 14.918], [0.121, 2.275, 20.92], [2.673, 5.591, 18.655], [8.543, 6.257, 16.956], [1.835, 3.566, 18.172], [2.846, 9.28, 20.724], [6.14, 9.284, 17.173], [1.595, 9.273, 22.31], [1.595, 5.772, 22.303], [6.846, 5.773, 22.311], [7.33, 1.251, 16.548], [3.462, 2.344, 18.212], [4.261, 7.525, 21.206], [7.711, 5.572, 18.683], [2.889, 7.525, 22.676], [7.546, 9.07, 18.649], [0.054, 3.723, 17.393], [5.838, 5.35, 16.156], [6.842, 2.273, 22.308], [10.113, 7.093, 15.526], [7.646, 2.143, 18.424], [-0.154, 7.81, 17.543], [0.446, 0.524, 22.736], [4.462, 3.335, 16.764], [2.889, 4.023, 22.674], [9.509, 0.523, 21.208], [2.58, -0.298, 15.254], [5.698, 7.527, 22.736], [5.371, 2.272, 20.918], [6.726, 3.906, 18.515], [7.14, 0.436, 19.148], [4.927, 3.397, 13.898], [3.04, 9.479, 18.456], [2.847, 5.775, 20.72], [0.847, 5.969, 17.862], [5.373, 5.775, 20.921], [4.256, 0.523, 21.208], [0.448, 4.026, 22.733], [0.54, 9.838, 15.45], [8.097, 9.274, 20.725], [6.844, 9.274, 22.308], [9.507, 4.024, 21.208], [8.139, 7.523, 22.681], [5.105, 7.405, 16.925], [0.448, 7.521, 22.734], [9.549, 0.695, 16.052], [6.46, -0.215, 15.453], [4.248, 6.114, 13.87], [9.766, 4.677, 15.728], [2.699, 0.665, 17.131], [9.33, 4.192, 18.973], [8.095, 5.774, 20.725], [0.123, 5.773, 20.914], [5.697, 4.023, 22.733], [9.068, 9.509, 17.445], [3.795, 7.479, 18.915], [4.26, 4.023, 21.204], [5.695, 0.523, 22.734], [2.842, 2.269, 20.721], [2.888, 0.525, 22.684], [4.009, 4.109, 19.181], [8.093, 2.277, 20.724], [1.196, 8.918, 18.344], [5.375, 9.274, 20.915], [3.758, 5.655, 16.962], [5.574, 8.122, 15.007], [9.147, 1.937, 14.416], [9.428, 5.979, 15.956], [2.968, 4.587, 13.331], [8.379, 5.313, 12.2], [9.771, 5.131, 11.97], [3.544, 8.738, 16.655], [9.812, 3.972, 13.832], [1.423, 2.468, 14.813], [0.615, 2.252, 15.97], [1.368, 3.682, 14.215], [4.73, 4.664, 16.617], [6.471, 7.187, 18.489], [6.041, 5.011, 14.162], [2.168, 1.431, 14.367], [7.966, 5.063, 13.481], [9.773, 8.609, 14.336]]}, "run_times": ["melt and quench of 2 cells with the learned potential PET-MAD, 64 runs (162 atoms): 2,674 to 4,575 s each on 4 vCPUs (AMD EPYC, Intel Xeon).", "r²SCAN relaxation, 128 runs (162 atoms): 99 to 1,332 s each on 16 vCPUs (AMD EPYC, Intel Xeon).", "HSE06 single point, 4 runs (162 atoms): 365 to 832 s each on 16 vCPUs (AMD EPYC, Intel Xeon)."]}